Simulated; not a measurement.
{"formula": "YMgCu4", "space_group": "F-43m", "property": "electric field gradients and quadrupole couplings", "method": {"name": "r²SCAN", "program": "dft", "known_error": "In our tests on 74 crystals, 83 quadrupole couplings of various elements lay typically 10% from the measured ones, and within 25% four times in five, though small ones can be far off."}, "notes": ["The gradients are for atoms at rest. Vzz is the tensor's principal value of largest size. A coupling is the size of eQVzz/h, for the isotope's tabulated quadrupole moment Q (Stone, IAEA, INDC(NDS)-0833, 2021)."], "structure": {"cell": {"a": 7.168}, "sites": [["Y", "4a", 0, 0, 0], ["Mg", "4c", 0.25, 0.25, 0.25], ["Cu", "16e", 0.6237, 0.6237, 0.6237]], "relaxed_in": "r²SCAN", "starting_structure": "a calculated one from the Materials Project"}, "values": {"sites": {"Y": {"Vzz_1e21_V_per_m2": 0.0}, "Mg": {"Vzz_1e21_V_per_m2": 0.0}, "Cu": {"Vzz_1e21_V_per_m2": -4.46, "asymmetry": 0.0, "Vzz_axis": "along ⟨111⟩", "isotope": "63Cu", "quadrupole_coupling_size_MHz": 23.7, "highest_NQR_line_MHz": 11.9}}}, "ground_state": {"method": "r²SCAN", "program": "dft", "energy_above_hull_meV_per_atom": 0, "magnetic_order": "none"}, "notes_on_the_results": {"notes": ["By Löwdin's projections, Cu's d orbitals hold 9.76 electrons, and dxy + dx²−y² − (dxz + dyz)/2 − dz² is −0.01, with z along the axis of Vzz. These counts move charge from anions to cations, so they compare only between sites with like neighbours, and to about 0.03 electron. A positive imbalance makes Vzz more positive, but uneven p orbitals, which aren't counted, often outweigh it."]}, "run_times": {"this_property": ["r²SCAN single point with electric field gradients, 2 runs (6 atoms): 19 s (2,000 k-points) and 34 s (16×16×16 k-mesh) on 4 vCPUs (AMD EPYC).", "r²SCAN single point (6 atoms, 1,024 k-points): 14 s on 4 vCPUs (Intel Xeon).", "Together these used 4.5 vCPU-minutes."]}}